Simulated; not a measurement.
{"formula": "NdOF", "space_group": "Pnma", "property": "dielectric response", "method": {"name": "r²SCAN perturbation theory, at 0 K", "program": "our DFT code", "known_error": "In our tests against measurements, in r²SCAN, electronic permittivities of main-group and closed-shell compounds were typically 4% too high (65 crystals), and static ones under 20 were 4% off (85, mostly measured at room temperature); in oxides with 4f in the core, three electronic ones were within 7% and four static ones under 30 were 1 to 22% off."}, "notes": ["The indices and the reflectance, at normal incidence, hold well below the gap and above the vibrations, and the polarisability is by Clausius and Mossotti's relation. A single permittivity is a mean over directions, and the single index and the reflectance follow from the mean electronic permittivity. The principal indices are listed lowest first, and the birefringence is their spread.", "Tensors have x along a and y in the plane of a and b, and a Born tensor is that of the atom at its site's listed position, with a row for each direction of the field.", "The listed frequencies are harmonic, at Γ and transverse, with each degenerate set given once. Stability away from Γ wasn't calculated.", "The remaining notes are on the crystal's structure and ground state.", "Nd is calculated as trivalent, with its 4f electrons held in the core, so their moment and levels are left out. Its PAW file is pslibrary's, regenerated with an added f projector that was set by agreement with VASP.", "The gap in r²SCAN is usually too narrow, but the 4f levels that are left out, above all Pr's and Tb's, can really lie inside a wide gap, and make the real one narrower still."], "values": {"static_permittivity": 15.5, "electronic_permittivity": 3.61, "ionic_permittivity": 11.9, "refractive_index": 1.9, "principal_refractive_indices": [1.894, 1.901, 1.902], "birefringence": 0.008, "reflectance_below_the_gap": 0.096, "electronic_polarisability_Å3_per_formula_unit": 4.63, "static_permittivity_tensor": [[15.7, 0, 0], [0, 17.5, 0], [0, 0, 13.4]], "electronic_permittivity_tensor": [[3.59, 0, 0], [0, 3.62, 0], [0, 0, 3.62]], "born_charges_e": [{"site": "Nd", "mean": 3.84, "tensor": [[3.8, 0, 0.37], [0, 3.85, 0], [0.36, 0, 3.88]]}, {"site": "O", "mean": -2.4, "tensor": [[-2.29, 0, -0.24], [0, -2.44, 0], [-0.09, 0, -2.49]]}, {"site": "F", "mean": -1.44, "tensor": [[-1.51, 0, 0.15], [0, -1.41, 0], [0.04, 0, -1.39]]}], "infrared_active_frequencies_cm-1": [118, 138, 160, 161, 214, 266, 280, 377, 432, 434, 478, 535], "permittivity_that_each_adds": [0.48, 1.58, 3.94, 1.27, 1.35, 0.46, 0.87, 0.63, 0.68, 0.6, 0.06, 0.01], "other_optical_frequencies_cm-1": [80, 101, 102, 110, 159, 178, 181, 193, 202, 205, 216, 228, 280, 323, 388, 406, 413, 440, 444, 463, 526], "highest_polar_longitudinal_frequency_cm-1": 588}, "measured": ["Measured on NdOF (R-3m): highest zone-centre phonon 431.6 cm⁻¹ (powder, 1.7 K, Raman).", "Measured on NdOF (phase not stated): refractive index 1.82 (at 589 nm)."], "structure": {"cell": {"a": 6.26, "b": 3.821, "c": 6.973}, "sites": [["Nd", "4c", 0.2237, 0.25, 0.1005], ["O", "4c", 0.3498, 0.25, 0.4196], ["F", "4c", 0.4783, 0.25, 0.8363]], "relaxed_in": "r²SCAN", "starting_structure": "a calculated one from the Open Quantum Materials Database"}, "ground_state": {"method": "r²SCAN", "program": "our DFT code", "energy_above_hull_meV_per_atom": 31, "magnetic_order_without_4f_moments": "none"}, "notes_on_the_results": {"notes": ["Of the 11.9 that the ions add to the mean permittivity, 3.94 comes from the vibration at 160 cm⁻¹ (kinetic energy 83% F and 14% Nd), 1.58 from that at 138 cm⁻¹ (70% F and 29% Nd) and 1.35 from that at 214 cm⁻¹ (62% Nd and 35% F). The lowest vibration that adds 0.1 or more is at 118 cm⁻¹ (65% Nd and 26% F), and adds 0.48. The polar vibrations' mean frequency, weighted by what each adds and taken over inverse squares, is 177 cm⁻¹.", "The lowest optical vibration's kinetic energy is 93% Nd, and the highest one's 88% O.", "The structure's symmetry forbids piezoelectricity.", "The remaining notes are on the crystal's structure and ground state.", "The crystal lies 31 meV per atom above another structure of this formula, a measured one (COD 1531113) in space group R-3m."]}, "run_times": {"this_property": ["Our DFT code, r²SCAN DFPT Γ-point phonons, permittivity and Born charges with their ground state (12 atoms, 54 k-points): 2.4 min on 16 vCPUs (Intel Xeon)."]}}